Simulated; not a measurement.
{"formula": "HfZr3C2Te2", "space_group": "P3m1", "property": "orbital make-up of the electronic states", "method": {"name": "r²SCAN, with Löwdin's projections of the states", "program": "our DFT code", "known_error": "In our tests on 61 crystals, our DFT code and VASP agreed within 0.05 eV on a centre and 1 point on a share nine times in ten, but another choice of orbitals often changes a share by 10 to 60% of itself, and typically moves a centre by 0.1 eV, or by 0.3 for an early metal's d and 0.7 for a metal's p."}, "notes": ["Our DFT code projects the states on free atoms' orbitals, made orthogonal by Löwdin's method, and our own script averages over energy, so counts and shares are approximate.", "A shell's centre is the mean energy of the middle 80% of its filled states, over all its element's atoms, and its marks are the means around their 10% and 90% points. Its count includes its share of the bonds, so a formally empty shell has one too.", "Energies are from the Fermi level, and states are counted down to −17 eV. A shell may have gaps between its marks, so its centre is a mean and needn't be a level. Weight in a distant band can pull a mark far out, and the centre too.", "Densities of states are of both spins, and are converged to about 5%, except beside narrow peaks and in dips. Those at the Fermi level are averaged over about 0.1 eV, so beside a steep edge they take in its tail.", "The rest of the states lies in shells that aren't named, such as most elements' outer s, or in no orbital, as between the atoms. Most metals' empty p shells aren't projected on, so their neighbours' counts and shares take in part of that weight.", "These states are calculated without spin–orbit coupling, which would split Hf 5d and Te 5p."], "structure": {"cell": {"a": 3.551, "c": 13.237}, "sites": [["Hf", "1a", 0, 0, 0], ["Zr", "1a", 0, 0, 0.3227], ["Zr", "1b", "1/3", "2/3", 0.5003], ["Zr", "1b", "1/3", "2/3", 0.8245], ["C", "1c", "2/3", "1/3", 0.4112], ["C", "1c", "2/3", "1/3", 0.9164], ["Te", "1a", 0, 0, 0.6627], ["Te", "1b", "1/3", "2/3", 0.1596]], "relaxed_in": "r²SCAN", "starting_structure": "a calculated one from the Open Quantum Materials Database"}, "values": {"filled_shells": {"Hf 5d": {"electrons_per_atom": 3.0, "centre_eV": null, "lower_mark_eV": null, "upper_mark_eV": -0.8}, "Zr 4d": {"electrons_per_atom": 3.0, "centre_eV": null, "lower_mark_eV": null, "upper_mark_eV": -0.7}, "C 2p": {"electrons_per_atom": 3.3, "centre_eV": -3.5, "lower_mark_eV": -4.9, "upper_mark_eV": -2.6}, "Te 5s": {"electrons_per_atom": 1.7, "centre_eV": -12.57, "lower_mark_eV": -13.6, "upper_mark_eV": -9.8}, "Te 5p": {"electrons_per_atom": 4.4, "centre_eV": -4.23, "lower_mark_eV": -6.3, "upper_mark_eV": -1.7}}, "states_at_the_fermi_level_per_eV_per_atom": 0.2, "mean_states_per_eV_per_atom_in_ranges_from_the_fermi_level": {"−1.5 to 0 eV": 0.35, "−0.3 to 0 eV": 0.18, "0 to 0.3 eV": 0.25, "0 to 1.5 eV": 0.39}, "shares_at_the_fermi_level_percent": {"Zr 4d": 67, "Hf 5d": 18, "Te 5p": 6, "C 2p": 5, "Te 5s": 1, "the rest": 4}, "states_at_the_fermi_level_per_eV_per_atom_of_its_element": {"Hf 5d": 0.29, "Zr 4d": 0.36, "C 2p": 0.039, "Te 5s": 0.006, "Te 5p": 0.045}}, "ground_state": {"method": "r²SCAN", "program": "our DFT code", "energy_above_hull_meV_per_atom": 32, "magnetic_order": "none"}, "notes_on_the_results": {"notes": ["Part of Hf 5d lies far down, among the s bands, which pull its lower mark down to −9.6 eV, and can pull its centre too, which comes out at −3.60 eV, so neither is given as a value.", "Part of Zr 4d lies far down, among the s bands, which pull its lower mark down to −8.4 eV, and can pull its centre too, which comes out at −3.12 eV, so neither is given as a value.", "Within 1.5 eV of the Fermi level the density of states, per eV and atom and averaged over about 0.1 eV, is highest (0.56) at −0.95 eV. It stays above half of that from −1.78 to −0.58 eV, which reaches beyond those 1.5 eV. Within 1.5 eV of the Fermi level it is lowest (0.17) at −0.25 eV."]}, "run_times": {"this_property": ["Our DFT code, r²SCAN single point with density of states (8 atoms, 432 k-points, 2,205-point k-mesh for the density of states): 23 s on 16 vCPUs (AMD EPYC)."]}}